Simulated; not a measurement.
{"formula": "MoBe22", "space_group": "Fd-3m", "property": "electric field gradients and quadrupole couplings", "method": {"name": "r²SCAN", "program": "dft", "known_error": "In our tests on 74 crystals, 83 quadrupole couplings of various elements lay typically 10% from the measured ones, and within 25% four times in five, though small ones can be far off."}, "notes": ["The gradients are for atoms at rest. Vzz is the tensor's principal value of largest size. A coupling is the size of eQVzz/h, for the isotope's tabulated quadrupole moment Q (Stone, IAEA, INDC(NDS)-0833, 2021). A site's number counts its element's sites in the structure's order."], "caution": "Some of these results are doubtful; see the notes after them.", "structure": {"origin_choice": 2, "cell": {"a": 11.557}, "sites": [["Mo", "8a", 0.125, 0.125, 0.125], ["Be", "16c", 0, 0, 0], ["Be", "16d", 0.5, 0.5, 0.5], ["Be", "48f", 0.4903, 0.125, 0.125], ["Be", "96g", 0.0597, 0.0597, 0.3241]], "relaxed_in": "r²SCAN", "starting_structure": "a calculated one from the Materials Project"}, "values": {"sites": {"Mo": {"Vzz_1e21_V_per_m2": 0.0}, "Be1": {"Vzz_1e21_V_per_m2": -0.7, "asymmetry": 0.0, "Vzz_axis": "along ⟨111⟩ (towards a neighbouring Mo)", "isotope": "9Be", "quadrupole_coupling_size_MHz": 0.891, "highest_NQR_line_MHz": 0.446}, "Be2": {"Vzz_1e21_V_per_m2": -0.28, "asymmetry": 0.0, "Vzz_axis": "along ⟨111⟩", "isotope": "9Be", "quadrupole_coupling_size_MHz": 0.363, "highest_NQR_line_MHz": 0.182}, "Be3": {"Vzz_1e21_V_per_m2": -0.17, "asymmetry": 0.88, "Vzz_axis": "along ⟨110⟩ (towards a neighbouring Be)", "isotope": "9Be", "quadrupole_coupling_size_MHz": 0.224, "highest_NQR_line_MHz": 0.126}, "Be4": {"Vzz_1e21_V_per_m2": -0.36, "asymmetry": 0.55, "Vzz_axis": "towards a neighbouring Be", "isotope": "9Be", "quadrupole_coupling_size_MHz": 0.458, "highest_NQR_line_MHz": 0.241}}}, "ground_state": {"method": "r²SCAN", "program": "dft", "energy_above_hull_meV_per_atom": 21, "magnetic_order": "none"}, "notes_on_the_results": {"notes": ["Where the asymmetry is near 1, Vzz's sign and axis say little."]}, "run_times": {"this_property": ["r²SCAN single point with electric field gradients, 2 runs (46 atoms): 5 s (7×7×7 k-mesh) and 6 s (5×5×5 k-mesh) on 16 vCPUs (AMD EPYC)."]}}